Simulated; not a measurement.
{"material": "amorphous SiO₂/largely crystalline HfO₂ with an oxide layer of 50% Ta and 50% Tl", "family": "dipole layers between amorphous silica and largely crystalline hafnia", "design": {"dopant": "Tl", "codopant": "Ta", "share": 50}, "added_cations_1e14_per_cm2": {"Ta": 3.63, "Tl": 3.63}, "method": "Learned potentials made this structure. NEP89 quenched the two films, and PET-MAD relaxed them, and then, with every mass set to 25 u, melted the middle of the stack at 5000 K, held it at 3200 K for 4.5 ps, cooled it to 1400 K in 9 ps and then to 100 K, and relaxed it. r²SCAN at 500 eV (PAW, Γ point, dipole correction) then relaxed it for up to 12 steps, towards 0.12 eV/Å. Atoms tagged 0 stayed where the potentials put them, and those tagged 2 moved as one body. The undoped stacks' and crystalline oxides' values were calculated beforehand in the DFT code, with the same PAW files. A threshold shift is the vacuum step of a blank, which is the same stack with a layer of HfO₂, less this stack's.", "check_against_measurements": "This method missed its check: for six elements, differences between mean shifts were 0.32 V off, where 0.25 was allowed and predicting no change gives 0.44. That supports a large change's direction, and not its size. The other quantities are unchecked. No measured shift was compared for Tl.", "limits": "There is no silicon channel, gate metal or fixed charge, and the layer was put at the interface by hand. The potentials have no explicit long-range electrostatics. PET-MAD's energies favour large dipoles more than r²SCAN's do, so it probably exaggerates differences between layers. The slab's free faces can set its gap. The melt's height is fixed by an assumed volume for each oxide, which the added thickness mostly repeats.", "note": "This is one small glass. Its step scatters from glass to glass by 0.6 to 1.2 V, depending on the layer, so only the mean of many is a prediction. A state's shares are as the DFT code divides it among the atoms, and another division would give other shares.", "zero_of_the_shifts": "The blank only adds HfO₂ to HfO₂, which should shift nothing, yet its vacuum step lies 0.26 ± 0.05 V from that of the stack with no layer, for an unknown cause. So the zero of these shifts is unsure by about that much, and those from the blank were mostly more negative than the measured ones.", "threshold_shift_of_all_cells_V": {"mean": -0.627, "standard_error": 0.073, "cells": 128, "mean_from_the_stack_with_no_layer": -0.362}, "r2SCAN": {"vacuum_step_hafnia_less_silica_eV": -1.126, "slab_gap_eV": 3.948, "highest_filled_state_shares": {"O": 0.71, "Si": 0.0, "Hf": 0.04, "Tl": 0.24, "Ta": 0.0}, "lowest_empty_state_shares": {"O": 0.38, "Si": 0.01, "Hf": 0.13, "Tl": 0.26, "Ta": 0.21}, "threshold_shift_V": -0.263, "largest_force_left_eV_per_angstrom": 0.056, "dopants": {"Ta": {"effective_coordination_number": 4.78, "oxygen_bond_angstrom": 1.922, "share_of_its_oxygens_on_Si": 0.28, "share_of_its_oxygens_on_Hf": 0.61}, "Tl": {"effective_coordination_number": 5.5, "oxygen_bond_angstrom": 2.824, "share_of_its_oxygens_on_Si": 0.45, "share_of_its_oxygens_on_Hf": 0.55}}, "Si_O_Si_bridges": 44, "oxygens_on_one_Si": 9, "O_O_bonds": 0}, "structure_from_the_learned_potentials": {"cell_angstrom": [10.5, 10.5, 29.0], "elements": "O O O Si O O Si Si O O O O O O Si O O Si Si O O O Si O O Si Si Si Si O O O Si Si O O O O O O O O O Si O Si O O O O O O Si Si Si O Si O Si O Si O O Si O Si Si O O O O O O O Hf O O O Hf O O O Hf O O O O Hf Hf Hf O Hf Hf Hf O Hf Hf O Hf O Hf Hf O O O Hf Hf O O O O O Hf O O O Hf O O O Hf Hf O Hf O Hf Hf O O O O O O O O O Hf O O O O O O O O Tl Ta O O Tl Ta O O O Tl O O O O O O Ta Ta Tl", "tags": "00101011101100111000011000001111010101111000110011001100011111110000110021212221121112122211212111211121221221111212221222212111111222112222121211111111111111111111", "positions_angstrom": [[1.993, 1.491, 8.676], [4.124, 2.274, 7.279], [3.352, 9.142, 9.748], [9.264, 4.665, 5.755], [8.517, 0.276, 13.38], [5.684, 2.677, 5.248], [4.697, 9.868, 9.304], [3.742, 4.132, 10.918], [8.202, 0.63, 10.276], [8.797, 4.752, 7.31], [5.937, 8.928, 9.681], [0.802, 5.824, 9.653], [2.145, 7.383, 7.74], [10.11, 0.345, 8.432], [6.552, 5.35, 10.525], [3.447, 3.2, 18.528], [3.531, 3.637, 9.422], [0.971, 0.713, 7.669], [4.201, 2.12, 5.674], [4.209, 0.537, 5.312], [8.827, 8.846, 5.765], [4.194, 2.818, 11.774], [8.725, 10.22, 9.029], [0.707, 1.694, 6.386], [6.186, 9.282, 5.744], [2.077, 8.446, 6.507], [9.853, 7.606, 6.075], [4.667, 9.713, 6.132], [4.76, 1.273, 11.645], [1.604, 10.23, 11.526], [7.505, 4.46, 11.502], [6.739, 4.8, 8.996], [0.854, 7.152, 8.704], [8.819, 3.532, 11.153], [7.365, 2.613, 7.379], [4.993, 5.179, 10.99], [4.688, 10.034, 7.721], [7.038, 6.868, 10.77], [0.626, 6.557, 12.378], [0.931, 8.324, 9.843], [3.827, 0.442, 12.665], [10.065, 7.369, 7.701], [2.804, 2.816, 5.101], [7.881, 3.848, 8.296], [4.736, 0.798, 10.094], [7.794, 0.572, 11.902], [1.689, 9.894, 7.111], [1.978, 3.761, 7.378], [10.22, 4.285, 11.476], [7.331, 9.342, 11.858], [3.549, 8.567, 5.831], [7.71, 10.076, 7.768], [2.131, 8.928, 10.753], [0.872, 5.387, 11.237], [2.926, 2.761, 8.246], [8.186, 3.61, 5.082], [1.425, 3.113, 5.992], [8.615, 8.708, 9.674], [5.388, 1.228, 18.774], [4.773, 1.452, 17.274], [7.231, 8.453, 10.503], [8.696, 2.233, 12.111], [6.296, 1.251, 12.147], [1.784, 7.442, 13.179], [9.304, 6.249, 5.338], [7.235, 2.443, 5.756], [7.643, 9.903, 6.157], [7.726, 0.898, 5.466], [8.758, 3.278, 9.543], [2.374, 4.77, 11.501], [0.268, 4.088, 5.422], [0.856, 7.983, 5.523], [8.285, 4.789, 23.866], [8.887, 1.29, 20.239], [1.74, 3.036, 23.49], [0.116, 2.932, 19.324], [8.282, 1.29, 23.861], [0.269, 10.037, 22.104], [9.655, 8.286, 22.391], [4.355, 1.019, 20.052], [6.924, 4.762, 19.94], [0.267, 3.038, 22.102], [5.52, 8.579, 18.577], [1.71, 8.263, 19.404], [4.137, 4.982, 20.32], [2.992, 10.044, 21.906], [1.493, 5.078, 19.603], [1.741, 10.037, 23.492], [1.741, 6.536, 23.485], [6.992, 6.536, 23.493], [1.39, 8.909, 13.87], [2.108, 3.025, 20.002], [4.407, 8.289, 22.388], [2.707, 10.022, 19.62], [3.035, 8.289, 23.858], [8.341, 9.852, 19.789], [8.073, 6.525, 19.751], [3.632, 6.092, 17.87], [6.988, 3.036, 23.49], [0.649, 1.444, 13.428], [8.268, 3.177, 19.799], [8.027, 3.937, 15.961], [0.592, 1.288, 23.918], [6.999, 8.294, 19.916], [3.036, 4.786, 23.856], [9.655, 1.287, 22.39], [10.464, 1.42, 17.867], [5.844, 8.291, 23.918], [5.517, 3.036, 22.1], [9.873, 1.129, 15.89], [9.474, 10.188, 18.209], [7.488, 2.315, 15.009], [2.852, 2.084, 16.734], [2.994, 6.538, 21.902], [1.064, 3.046, 17.044], [5.52, 6.539, 22.103], [4.402, 1.286, 22.39], [0.594, 4.79, 23.916], [6.168, 4.467, 16.844], [8.243, 10.037, 21.907], [6.99, 10.037, 23.49], [9.653, 4.787, 22.391], [8.286, 8.287, 23.864], [5.27, 4.455, 18.768], [0.594, 8.284, 23.916], [2.803, 6.638, 19.76], [0.064, 4.717, 18.197], [3.297, 3.948, 15.726], [4.219, 8.182, 20.227], [6.474, 10.476, 18.788], [9.394, 4.864, 20.251], [8.242, 6.537, 21.908], [0.27, 6.536, 22.096], [5.843, 4.787, 23.915], [6.133, 6.484, 18.378], [6.401, 8.341, 16.682], [4.406, 4.787, 22.386], [5.841, 1.286, 23.916], [2.988, 3.033, 21.903], [3.034, 1.289, 23.866], [3.93, 9.589, 18.095], [8.239, 3.041, 21.906], [9.423, 8.195, 20.285], [5.522, 10.038, 22.097], [7.678, 5.888, 15.29], [5.455, 3.969, 13.884], [9.39, 1.849, 14.269], [9.588, 3.69, 14.693], [2.712, 7.881, 11.906], [5.774, 0.166, 15.234], [2.024, 0.209, 13.424], [9.092, 6.154, 18.039], [2.335, 6.537, 14.385], [6.283, 2.58, 19.096], [8.744, 8.254, 13.82], [1.193, 5.742, 16.819], [2.755, 0.902, 15.048], [8.831, 3.338, 17.718], [1.791, 0.616, 17.769], [1.641, 1.141, 20.232], [4.714, 6.426, 15.407], [2.902, 5.7, 16.061], [6.278, 6.479, 16.378], [0.223, 8.35, 17.127]]}, "structure_after_r2SCAN": {"cell_angstrom": [10.5, 10.5, 29.0], "elements": "O O O Si O O Si Si O O O O O O Si O O Si Si O O O Si O O Si Si Si Si O O O Si Si O O O O O O O O O Si O Si O O O O O O Si Si Si O Si O Si O Si O O Si O Si Si O O O O O O O Hf O O O Hf O O O Hf O O O O Hf Hf Hf O Hf Hf Hf O Hf Hf O Hf O Hf Hf O O O Hf Hf O O O O O Hf O O O Hf O O O Hf Hf O Hf O Hf Hf O O O O O O O O O Hf O O O O O O O O Tl Ta O O Tl Ta O O O Tl O O O O O O Ta Ta Tl", "tags": "00101011101100111000011000001111010101111000110011001100011111110000110021212221121112122211212111211121221221111212221222212111111222112222121211111111111111111111", "positions_angstrom": [[1.993, 1.491, 8.676], [4.124, 2.274, 7.279], [3.391, 9.119, 9.702], [9.264, 4.665, 5.755], [8.679, 0.203, 13.319], [5.684, 2.677, 5.248], [4.752, 9.827, 9.288], [3.781, 4.082, 10.917], [8.218, 0.613, 10.257], [8.797, 4.752, 7.31], [5.963, 8.847, 9.648], [0.836, 5.802, 9.617], [2.145, 7.383, 7.74], [10.11, 0.345, 8.432], [6.584, 5.324, 10.547], [3.71, 2.924, 18.342], [3.56, 3.626, 9.41], [0.971, 0.713, 7.669], [4.201, 2.12, 5.674], [4.209, 0.537, 5.312], [8.827, 8.846, 5.765], [4.217, 2.734, 11.724], [8.733, 10.205, 9.022], [0.707, 1.694, 6.386], [6.186, 9.282, 5.744], [2.077, 8.446, 6.507], [9.853, 7.606, 6.075], [4.667, 9.713, 6.132], [4.845, 1.217, 11.59], [1.638, 10.19, 11.441], [7.55, 4.418, 11.495], [6.754, 4.8, 9.006], [0.854, 7.152, 8.704], [8.858, 3.487, 11.126], [7.365, 2.613, 7.379], [5.03, 5.128, 11.006], [4.688, 10.034, 7.721], [7.075, 6.842, 10.803], [0.648, 6.525, 12.295], [0.933, 8.317, 9.828], [3.921, 0.29, 12.517], [10.065, 7.369, 7.701], [2.804, 2.816, 5.101], [7.881, 3.848, 8.296], [4.869, 0.764, 10.039], [7.878, 0.57, 11.894], [1.689, 9.894, 7.111], [1.978, 3.761, 7.378], [10.258, 4.238, 11.432], [7.346, 9.34, 11.84], [3.549, 8.567, 5.831], [7.71, 10.076, 7.768], [2.176, 8.884, 10.694], [0.909, 5.331, 11.188], [2.926, 2.761, 8.246], [8.186, 3.61, 5.082], [1.425, 3.113, 5.992], [8.635, 8.691, 9.664], [5.57, 0.976, 18.529], [4.967, 1.195, 17.029], [7.256, 8.426, 10.504], [8.762, 2.187, 12.074], [6.366, 1.244, 12.151], [1.838, 7.358, 13.087], [9.304, 6.249, 5.338], [7.235, 2.443, 5.756], [7.643, 9.903, 6.157], [7.726, 0.898, 5.466], [8.774, 3.256, 9.515], [2.405, 4.718, 11.484], [0.268, 4.088, 5.422], [0.856, 7.983, 5.523], [8.419, 4.541, 23.585], [9.1, 1.01, 19.911], [1.875, 2.788, 23.209], [0.172, 2.766, 19.281], [8.417, 1.042, 23.581], [0.404, 9.789, 21.824], [9.79, 8.038, 22.11], [4.505, 0.724, 19.77], [7.069, 4.516, 19.696], [0.402, 2.79, 21.822], [5.687, 8.335, 18.326], [1.868, 8.005, 19.087], [4.3, 4.763, 20.053], [3.127, 9.796, 21.626], [1.663, 4.839, 19.413], [1.876, 9.789, 23.211], [1.876, 6.288, 23.205], [7.127, 6.288, 23.213], [1.452, 8.816, 13.785], [2.243, 2.839, 19.704], [4.542, 8.041, 22.107], [2.868, 9.746, 19.26], [3.17, 8.041, 23.577], [8.497, 9.574, 19.516], [8.18, 6.276, 19.452], [3.768, 5.807, 17.616], [7.123, 2.788, 23.21], [0.816, 1.391, 13.348], [8.416, 2.93, 19.547], [8.313, 3.919, 15.85], [0.727, 1.04, 23.637], [7.133, 8.045, 19.687], [3.17, 4.538, 23.575], [9.79, 1.039, 22.11], [10.708, 1.109, 17.967], [5.979, 8.043, 23.638], [5.652, 2.788, 21.819], [10.14, 0.969, 15.857], [9.689, 9.857, 17.978], [7.748, 2.26, 14.957], [3.043, 1.802, 16.577], [3.128, 6.29, 21.621], [1.35, 2.772, 17.233], [5.654, 6.291, 21.823], [4.537, 1.038, 22.11], [0.729, 4.542, 23.635], [6.35, 4.272, 16.631], [8.378, 9.789, 21.626], [7.125, 9.789, 23.209], [9.788, 4.539, 22.11], [8.42, 8.039, 23.583], [5.437, 4.199, 18.521], [0.729, 8.036, 23.636], [2.971, 6.397, 19.494], [0.17, 4.48, 18.054], [3.322, 3.665, 15.515], [4.356, 7.953, 19.946], [6.65, 10.224, 18.525], [9.523, 4.709, 19.971], [8.376, 6.289, 21.627], [0.404, 6.288, 21.816], [5.978, 4.539, 23.634], [6.245, 6.272, 18.128], [6.491, 8.119, 16.406], [4.541, 4.539, 22.105], [5.976, 1.038, 23.636], [3.123, 2.785, 21.622], [3.169, 1.041, 23.585], [4.103, 9.308, 17.772], [8.374, 2.793, 21.625], [9.561, 7.906, 19.99], [5.656, 9.79, 21.817], [7.749, 5.744, 14.996], [5.677, 3.601, 13.838], [9.584, 1.713, 14.295], [9.901, 3.565, 14.7], [2.762, 7.817, 11.819], [5.861, -0.127, 15.003], [2.121, 0.102, 13.305], [9.07, 5.759, 17.654], [2.396, 6.4, 14.242], [6.46, 2.315, 18.871], [8.847, 8.15, 13.688], [1.294, 5.469, 16.651], [2.996, 0.714, 14.881], [9.029, 3.077, 17.549], [1.988, 0.228, 17.454], [1.68, 0.906, 19.748], [4.786, 6.129, 15.147], [2.975, 5.431, 15.842], [6.346, 6.256, 16.109], [0.522, 8.23, 16.73]]}, "run_times": ["melt and quench of 2 cells with the learned potential PET-MAD, 64 runs (164 atoms): 2,117 to 5,622 s each on 4 vCPUs (AMD EPYC, Intel Xeon).", "r²SCAN relaxation, 128 runs (164 atoms): 115 to 777 s each on 16 vCPUs (AMD EPYC, Intel Xeon).", "HSE06 single point, 4 runs (164 atoms): 643 to 810 s each on 16 vCPUs (AMD EPYC)."]}